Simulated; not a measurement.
{"formula": "Ba2HgSb2", "space_group": "Cmc2_1", "property": "spin–orbit splittings at the band edges", "method": {"name": "r²SCAN with spin–orbit coupling", "program": "dft", "known_error": "In our tests on 11 semiconductors with no atom heavier than tellurium, r²SCAN's split-off energies were typically 5% under the measured ones (in Carrier and Wei, arXiv:cond-mat/0403409), while its gaps are usually too narrow, and its spin splittings have had only one test against measurement (Sakano et al., arXiv:1205.3005)."}, "notes": ["The bands, and so the gap, were made self-consistent with spin–orbit coupling, with no atom moved.", "Coordinates of k are in the reciprocal axes of the conventional cell.", "The remaining notes are on the crystal's structure and ground state.", "The ground state's two gaps alone don't show whether spin–orbit coupling has inverted the bands.", "With spin–orbit coupling a gap in r²SCAN+rVV10 is usually too narrow, unless the bands are inverted, so it needn't be nearer the real one than the gap without."], "caution": "Some of these results are doubtful; see the notes after them.", "structure": {"cell": {"a": 4.904, "b": 18.288, "c": 8.347}, "sites": [["Ba", "4a", 0, 0.0285, 0], ["Ba", "4a", 0, 0.207, 0.3305], ["Hg", "4a", 0, 0.4097, 0.1561], ["Sb", "4a", 0, 0.1685, 0.7349], ["Sb", "4a", 0, 0.4333, 0.7901]], "relaxed_in": "r²SCAN+rVV10", "starting_structure": "a calculated one, made by putting other elements into a structure from the Materials Project or the Crystallography Open Database and relaxing it with the learned potential PET-OMat"}, "values": {"r²SCAN_gap_without_the_coupling_eV": 0.32, "r²SCAN_gap_with_the_coupling_eV": 0.21, "valence_top_at": "near k = (0, 0.04, 0)", "conduction_bottom_at": "near k = (0.01, 0.01, 0)", "valence_spin_splitting_meV": 27, "valence_spin_splitting_coefficient_α_eV_Å": 0.96, "conduction_spin_splitting_meV": 19, "conduction_spin_splitting_coefficient_α_eV_Å": 0.77}, "ground_state": {"method": "r²SCAN+rVV10", "program": "dft", "energy_above_hull_meV_per_atom": 23, "magnetic_order": "none"}, "notes_on_the_results": {"notes": ["In so narrow a gap the coupling may have inverted the bands, which this calculation doesn't check.", "r²SCAN's gap with the coupling, 0.21 eV, is well under HSE06's with spin–orbit coupling, 0.37, which can make the spin splittings many times too large.", "Without the coupling, the valence edge at Γ has three levels within 138 meV. With it, the second pair of levels there lies 110 meV lower than the first, and the third 518 meV lower. The closest fit to one threefold level has a split-off energy of 452 meV. That doesn't count as a value, since the coupling may have carried them past the other edge.", "Without the coupling, the conduction edge isn't a threefold level that lies clear of the other bands, so it gets no split-off energy.", "Spins at the valence edge: the band's two branches lie 27 meV apart. The edge lies 0.014 Å⁻¹ from Γ, where time reversal makes them meet, and 6.8 meV higher than the band there. Near Γ they part by 2αk, with a linear coefficient α of 0.96 eV Å along [0 1 0], 0.66 along [1 0 0], and next to nothing at right angles to both. The spins circle round the point at right angles to k, in Rashba's pattern. Their component along any one axis makes up at most 53% of their squared length, with each direction of k weighted by its splitting squared. Rashba's pattern makes up 100% of the spins' squared length, with the same weights.", "Spins at the conduction edge: the band's two branches lie 19 meV apart. The edge lies 0.014 Å⁻¹ from Γ, where time reversal makes them meet, and 5.3 meV lower than the band there. Near Γ they part by 2αk, with a linear coefficient α of 0.77 eV Å along [1 0 0], 0.45 along [0 1 0], and next to nothing at right angles to both. The spins circle round the point at right angles to k, in Rashba's pattern. Their component along any one axis makes up at most 78% of their squared length, with each direction of k weighted by its splitting squared. But the spin–orbit field that splits the branches keeps less to one axis than the spins do, since they follow it more fully along some axes than along others. The field's share, which is the largest α² over the sum of α² along α's three principal axes, is 74%, and counts as the overall share. Rashba's pattern makes up 91% of the spins' squared length, with the same weights.", "The remaining notes are on the crystal's structure and ground state.", "The crystal lies 23 meV per atom above another structure of this formula, one built by analogy with a form of Ba₂HgBi₂, in space group Pbcm.", "In r²SCAN+rVV10, a gap as narrow as this crystal's is often half the real one, or less."]}, "run_times": {"this_property": ["r²SCAN single point, 2 runs (10 atoms): 14 s (24 k-points) and 37 s (144 k-points) on 4 vCPUs (Intel Xeon).", "r²SCAN single point with band energies (10 atoms, 60 k-points, bands at 102 k-points): 21 s on 16 vCPUs (Intel Xeon).", "r²SCAN single point with band energies, 2 runs (10 atoms, 60 k-points): 16 s (bands at 7 k-points) and 17 s (bands at 9 k-points) on 4 vCPUs (Intel Xeon).", "r²SCAN+SOC single point with band energies (10 atoms, 48 k-points, with a search for the band edges over many further k-points): 67 s on 16 vCPUs (Intel Xeon).", "Together these used 29 vCPU-minutes."]}}